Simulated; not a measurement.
{"material": "amorphous Al₀.₇Zr₀.₃O₁.₂N₀.₃ on 4H-SiC", "family": "amorphous insulators on GaN and silicon carbide", "design": {"channel": "4H-SiC", "host": "Al", "guest": "Zr", "share": 0.3, "nitrogen": 0.2}, "what": "one periodic stack of amorphous Al₀.₇Zr₀.₃O₁.₂N₀.₃ and 4H-SiC(0001), with two interfaces", "formula": "Al31Zr13C120H24N15O62Si120", "method": "Quenched from the melt with the learned potential PET-MAD, and partly relaxed in r²SCAN with the channel's inner planes held. The barriers use this stack's line-up, HSE06 edges for the channel, and dielectric-dependent PBE0 edges for the vibrating glass. The channel is two mirrored halves, whose backs are capped with hydrogen and face each other across a gap.", "check_against_measurements": {"summary": "Barriers for holes were compared with 18 photoemission values from three groups, mostly of simple oxides on GaN. A change of insulator within one group's values was 0.63 eV off, against 1.03 eV for predicting no change, but among the metal oxides alone it was hardly better than predicting no change. Barriers for electrons failed the same check (1.6 eV off, no better than no change), and oxynitrides, the interface's own dipole and the other properties are unchecked.", "properties": {"barrier for holes": {"bar": "missed, with an error in a change of 0.63 eV, where 0.5 was allowed and predicting no change gives 1.03", "least_change_taken_as_resolved": "0.65 eV"}}, "failed": {"barrier for electrons": "an error in a change of 1.63 eV, against a bar of 0.50 and 1.60 for predicting no change"}}, "known_limit": "Against 12 measured cases on GaN and SiC, ten of this method's conduction edges were within about 0.8 eV, as often high as low. MgO's was about 3 eV too low, and that of an oxide of Al and Ti 1.5 eV too high. So a change in the barrier for electrons between insulators was no better than predicting none.", "caveats": ["By our own rule, a cell is partly crystallised if its cations' strongest Bragg peak is over half a perfect crystal's. Glassy ones have 0.15 to 0.4 of it, and some lie between.", "The hybrid's gaps of these glasses can miss those of real films by about 2 eV either way. Silica's is 9.9 eV against a measured 8.9 (Afanas'ev and Stesmans, 2000), and MgO's barriers on GaN are 2.3 eV for holes and 0.1 for electrons, against a measured 1.2 and 2.8 (Supardan and colleagues, 2019)."], "against_photoemission": "This very pair wasn't compared. In the check's Al₂O₃ on 4H-SiC, the insulator's conduction edge over the channel's valence edge is 0.82 eV below one group's measured value, and the barrier for holes is 0.71 eV above one group's measured value. Nitrogen moves the valence edge, and this design may miss by another amount.", "quench_ps": 13.8, "partly_crystallised": false, "strongest_bragg_peak_of_the_cations": 0.295, "barriers_ev": {"electrons": 0.829, "holes": 1.215}, "r2scan_gap_at_one_k_point_ev": 2.546, "largest_force_left_ev_angstrom": 0.11, "structure_from_learned_potential": {"lattice_angstrom": [[9.228, 5.328, 0.0], [-9.228, 5.328, 0.0], [0.0, 0.0, 44.875]], "sites_fractional": [["Si", 0.0006, 0.5022, 0.6101], ["Si", 0.1638, 0.8315, 0.6119], ["Si", 0.0074, 0.0032, 0.6101], ["Si", 0.1705, 0.3321, 0.6104], ["Si", 0.332, 0.6654, 0.6096], ["Si", 0.3384, 0.167, 0.61], ["Si", 0.4988, 0.5002, 0.6104], ["Si", 0.6658, 0.8331, 0.6126], ["Si", 0.4997, 0.9965, 0.6125], ["Si", 0.6663, 0.3318, 0.6084], ["Si", 0.8308, 0.6708, 0.6118], ["Si", 0.8361, 0.1638, 0.6136], ["C", 0.1664, 0.667, 0.5965], ["C", 0.3331, 0.996, 0.597], ["C", 0.1701, 0.1679, 0.5958], ["C", 0.3331, 0.4997, 0.5962], ["C", 0.5007, 0.8322, 0.5975], ["C", 0.5027, 0.3361, 0.5957], ["C", 0.6654, 0.668, 0.5971], ["C", 0.8347, 0.9985, 0.5982], ["C", 0.6688, 0.1643, 0.5976], ["C", 0.8336, 0.5024, 0.597], ["C", 0.9995, 0.8331, 0.597], ["C", 0.0007, 0.3332, 0.5984], ["Si", 0.1667, 0.6671, 0.5544], ["Si", 0.3331, 0.9988, 0.5551], ["Si", 0.1672, 0.1667, 0.5543], ["Si", 0.3333, 0.4998, 0.5543], ["Si", 0.5003, 0.8334, 0.555], ["Si", 0.5004, 0.334, 0.5541], ["Si", 0.6666, 0.6672, 0.5549], ["Si", 0.8331, 0.9995, 0.5553], ["Si", 0.667, 0.1657, 0.5551], ["Si", 0.8333, 0.5008, 0.5546], ["Si", 1.0, 0.8334, 0.5548], ["Si", 0.9997, 0.3329, 0.5552], ["C", 0.1667, 0.5, 0.5407], ["C", 0.3333, 0.8333, 0.5407], ["C", 0.1667, 1.0, 0.5407], ["C", 0.3333, 0.3333, 0.5407], ["C", 0.5, 0.6667, 0.5407], ["C", 0.5, 0.1667, 0.5407], ["C", 0.6667, 0.5, 0.5407], ["C", 0.8333, 0.8333, 0.5407], ["C", 0.6667, 1.0, 0.5407], ["C", 0.8333, 0.3333, 0.5407], ["C", 0.0, 0.6667, 0.5407], ["C", 0.0, 0.1667, 0.5407], ["Si", 0.1667, 0.5, 0.4985], ["Si", 0.3333, 0.8333, 0.4985], ["Si", 0.1667, 1.0, 0.4985], ["Si", 0.3333, 0.3333, 0.4985], ["Si", 0.5, 0.6667, 0.4985], ["Si", 0.5, 0.1667, 0.4985], ["Si", 0.6667, 0.5, 0.4985], ["Si", 0.8333, 0.8333, 0.4985], ["Si", 0.6667, 1.0, 0.4985], ["Si", 0.8333, 0.3333, 0.4985], ["Si", 0.0, 0.6667, 0.4985], ["Si", 0.0, 0.1667, 0.4985], ["C", 0.1667, 0.6667, 0.4844], ["C", 0.3333, 0.0, 0.4844], ["C", 0.1667, 0.1667, 0.4844], ["C", 0.3333, 0.5, 0.4844], ["C", 0.5, 0.8333, 0.4844], ["C", 0.5, 0.3333, 0.4844], ["C", 0.6667, 0.6667, 0.4844], ["C", 0.8333, 0.0, 0.4844], ["C", 0.6667, 0.1667, 0.4844], ["C", 0.8333, 0.5, 0.4844], ["C", 0.0, 0.8333, 0.4844], ["C", 0.0, 0.3333, 0.4844], ["Si", 0.1667, 0.6667, 0.4423], ["Si", 0.3333, 0.0, 0.4423], ["Si", 0.1667, 0.1667, 0.4423], ["Si", 0.3333, 0.5, 0.4423], ["Si", 0.5, 0.8333, 0.4423], ["Si", 0.5, 0.3333, 0.4423], ["Si", 0.6667, 0.6667, 0.4423], ["Si", 0.8333, 0.0, 0.4423], ["Si", 0.6667, 0.1667, 0.4423], ["Si", 0.8333, 0.5, 0.4423], ["Si", 0.0, 0.8333, 0.4423], ["Si", 0.0, 0.3333, 0.4423], ["C", 1.0, 0.5, 0.4285], ["C", 0.1667, 0.8333, 0.4285], ["C", 0.0, 0.0, 0.4285], ["C", 0.1667, 0.3333, 0.4285], ["C", 0.3333, 0.6667, 0.4285], ["C", 0.3333, 0.1667, 0.4285], ["C", 0.5, 0.5, 0.4285], ["C", 0.6667, 0.8333, 0.4285], ["C", 0.5, 1.0, 0.4285], ["C", 0.6667, 0.3333, 0.4285], ["C", 0.8333, 0.6667, 0.4285], ["C", 0.8333, 0.1667, 0.4285], ["Si", 1.0, 0.5, 0.3862], ["Si", 0.1667, 0.8333, 0.3862], ["Si", 0.0, 0.0, 0.3862], ["Si", 0.1667, 0.3333, 0.3862], ["Si", 0.3333, 0.6667, 0.3862], ["Si", 0.3333, 0.1667, 0.3862], ["Si", 0.5, 0.5, 0.3862], ["Si", 0.6667, 0.8333, 0.3862], ["Si", 0.5, 1.0, 0.3862], ["Si", 0.6667, 0.3333, 0.3862], ["Si", 0.8333, 0.6667, 0.3862], ["Si", 0.8333, 0.1667, 0.3862], ["C", 0.1667, 0.6667, 0.3722], ["C", 0.3333, 0.0, 0.3722], ["C", 0.1667, 0.1667, 0.3722], ["C", 0.3333, 0.5, 0.3722], ["C", 0.5, 0.8333, 0.3722], ["C", 0.5, 0.3333, 0.3722], ["C", 0.6667, 0.6667, 0.3722], ["C", 0.8333, 0.0, 0.3722], ["C", 0.6667, 0.1667, 0.3722], ["C", 0.8333, 0.5, 0.3722], ["C", 0.0, 0.8333, 0.3722], ["C", 0.0, 0.3333, 0.3722], ["H", 0.1667, 0.6667, 0.3484], ["H", 0.3333, 0.0, 0.3484], ["H", 0.1667, 0.1667, 0.3484], ["H", 0.3333, 0.5, 0.3484], ["H", 0.5, 0.8333, 0.3484], ["H", 0.5, 0.3333, 0.3484], ["H", 0.6667, 0.6667, 0.3484], ["H", 0.8333, 0.0, 0.3484], ["H", 0.6667, 0.1667, 0.3484], ["H", 0.8333, 0.5, 0.3484], ["H", 0.0, 0.8333, 0.3484], ["H", 0.0, 0.3333, 0.3484], ["Si", 0.9967, 0.5024, 0.9973], ["Si", 0.1734, 0.8385, 0.9995], ["Si", 0.0015, 0.0002, 0.0007], ["Si", 0.1674, 0.337, 0.0011], ["Si", 0.3332, 0.6694, 0.0021], ["Si", 0.3348, 0.1723, 0.0002], ["Si", 0.5008, 0.5033, 0.0019], ["Si", 0.6648, 0.8336, 0.9986], ["Si", 0.5056, 0.0083, 0.0001], ["Si", 0.6688, 0.3391, 0.9981], ["Si", 0.8387, 0.6732, 0.0004], ["Si", 0.8352, 0.1694, 0.9996], ["C", 0.1663, 0.6685, 0.0136], ["C", 0.3373, 0.0047, 0.0139], ["C", 0.1666, 0.1686, 0.0145], ["C", 0.335, 0.5037, 0.015], ["C", 0.5015, 0.8384, 0.0136], ["C", 0.5024, 0.3374, 0.0139], ["C", 0.6693, 0.6705, 0.0137], ["C", 0.8329, 0.9999, 0.0129], ["C", 0.6695, 0.1725, 0.0138], ["C", 0.8327, 0.5032, 0.0134], ["C", 0.0053, 0.8365, 0.0143], ["C", 0.0, 0.3371, 0.0135], ["Si", 0.1659, 0.6667, 0.0559], ["Si", 0.334, 0.0006, 0.056], ["Si", 0.1664, 0.1667, 0.0563], ["Si", 0.3333, 0.5004, 0.0568], ["Si", 0.5006, 0.8348, 0.0561], ["Si", 0.5009, 0.334, 0.0561], ["Si", 0.6674, 0.6674, 0.0561], ["Si", 0.833, 0.9998, 0.0556], ["Si", 0.6671, 0.1681, 0.0559], ["Si", 0.8331, 0.5001, 0.0556], ["Si", 0.0012, 0.8337, 0.0563], ["Si", 0.9996, 0.3342, 0.0557], ["C", 0.1667, 0.5, 0.07], ["C", 0.3333, 0.8333, 0.07], ["C", 0.1667, 1.0, 0.07], ["C", 0.3333, 0.3333, 0.07], ["C", 0.5, 0.6667, 0.07], ["C", 0.5, 0.1667, 0.07], ["C", 0.6667, 0.5, 0.07], ["C", 0.8333, 0.8333, 0.07], ["C", 0.6667, 1.0, 0.07], ["C", 0.8333, 0.3333, 0.07], ["C", 0.0, 0.6667, 0.07], ["C", 0.0, 0.1667, 0.07], ["Si", 0.1667, 0.5, 0.1122], ["Si", 0.3333, 0.8333, 0.1122], ["Si", 0.1667, 1.0, 0.1122], ["Si", 0.3333, 0.3333, 0.1122], ["Si", 0.5, 0.6667, 0.1122], ["Si", 0.5, 0.1667, 0.1122], ["Si", 0.6667, 0.5, 0.1122], ["Si", 0.8333, 0.8333, 0.1122], ["Si", 0.6667, 1.0, 0.1122], ["Si", 0.8333, 0.3333, 0.1122], ["Si", 0.0, 0.6667, 0.1122], ["Si", 0.0, 0.1667, 0.1122], ["C", 0.1667, 0.6667, 0.1263], ["C", 0.3333, 0.0, 0.1263], ["C", 0.1667, 0.1667, 0.1263], ["C", 0.3333, 0.5, 0.1263], ["C", 0.5, 0.8333, 0.1263], ["C", 0.5, 0.3333, 0.1263], ["C", 0.6667, 0.6667, 0.1263], ["C", 0.8333, 0.0, 0.1263], ["C", 0.6667, 0.1667, 0.1263], ["C", 0.8333, 0.5, 0.1263], ["C", 0.0, 0.8333, 0.1263], ["C", 0.0, 0.3333, 0.1263], ["Si", 0.1667, 0.6667, 0.1683], ["Si", 0.3333, 0.0, 0.1683], ["Si", 0.1667, 0.1667, 0.1683], ["Si", 0.3333, 0.5, 0.1683], ["Si", 0.5, 0.8333, 0.1683], ["Si", 0.5, 0.3333, 0.1683], ["Si", 0.6667, 0.6667, 0.1683], ["Si", 0.8333, 0.0, 0.1683], ["Si", 0.6667, 0.1667, 0.1683], ["Si", 0.8333, 0.5, 0.1683], ["Si", 0.0, 0.8333, 0.1683], ["Si", 0.0, 0.3333, 0.1683], ["C", 1.0, 0.5, 0.1822], ["C", 0.1667, 0.8333, 0.1822], ["C", 0.0, 0.0, 0.1822], ["C", 0.1667, 0.3333, 0.1822], ["C", 0.3333, 0.6667, 0.1822], ["C", 0.3333, 0.1667, 0.1822], ["C", 0.5, 0.5, 0.1822], ["C", 0.6667, 0.8333, 0.1822], ["C", 0.5, 1.0, 0.1822], ["C", 0.6667, 0.3333, 0.1822], ["C", 0.8333, 0.6667, 0.1822], ["C", 0.8333, 0.1667, 0.1822], ["Si", 1.0, 0.5, 0.2244], ["Si", 0.1667, 0.8333, 0.2244], ["Si", 0.0, 0.0, 0.2244], ["Si", 0.1667, 0.3333, 0.2244], ["Si", 0.3333, 0.6667, 0.2244], ["Si", 0.3333, 0.1667, 0.2244], ["Si", 0.5, 0.5, 0.2244], ["Si", 0.6667, 0.8333, 0.2244], ["Si", 0.5, 1.0, 0.2244], ["Si", 0.6667, 0.3333, 0.2244], ["Si", 0.8333, 0.6667, 0.2244], ["Si", 0.8333, 0.1667, 0.2244], ["C", 0.1667, 0.6667, 0.2385], ["C", 0.3333, 0.0, 0.2385], ["C", 0.1667, 0.1667, 0.2385], ["C", 0.3333, 0.5, 0.2385], ["C", 0.5, 0.8333, 0.2385], ["C", 0.5, 0.3333, 0.2385], ["C", 0.6667, 0.6667, 0.2385], ["C", 0.8333, 0.0, 0.2385], ["C", 0.6667, 0.1667, 0.2385], ["C", 0.8333, 0.5, 0.2385], ["C", 0.0, 0.8333, 0.2385], ["C", 0.0, 0.3333, 0.2385], ["H", 0.1667, 0.6667, 0.2623], ["H", 0.3333, 0.0, 0.2623], ["H", 0.1667, 0.1667, 0.2623], ["H", 0.3333, 0.5, 0.2623], ["H", 0.5, 0.8333, 0.2623], ["H", 0.5, 0.3333, 0.2623], ["H", 0.6667, 0.6667, 0.2623], ["H", 0.8333, 0.0, 0.2623], ["H", 0.6667, 0.1667, 0.2623], ["H", 0.8333, 0.5, 0.2623], ["H", 0.0, 0.8333, 0.2623], ["H", 0.0, 0.3333, 0.2623], ["N", 0.5071, 0.0005, 0.6506], ["Zr", 0.7226, 0.2445, 0.7219], ["O", 0.4158, 0.0995, 0.9089], ["O", 0.1729, 0.1838, 0.7506], ["O", 0.822, 0.1622, 0.9636], ["O", 0.1731, 0.4013, 0.8518], ["Al", 0.0935, 0.3834, 0.7195], ["O", 0.301, 0.2693, 0.9093], ["N", 0.4891, 0.5064, 0.8529], ["O", 0.0041, 0.9877, 0.9639], ["Al", 0.3222, 0.9005, 0.843], ["N", 0.405, 0.5572, 0.7884], ["Al", 0.5651, 0.8948, 0.8368], ["O", 0.2945, 0.184, 0.8558], ["O", 0.0021, 0.1937, 0.7071], ["Al", 0.1671, 0.656, 0.6683], ["Al", 0.9916, 0.8541, 0.6717], ["O", 0.657, 0.8239, 0.6502], ["Al", 0.4843, 0.6625, 0.9466], ["Al", 0.2508, 0.0718, 0.8885], ["Al", 0.8373, 0.536, 0.9407], ["O", 0.2391, 0.4615, 0.7452], ["O", 0.019, 0.904, 0.7487], ["O", 0.316, 0.341, 0.6941], ["O", 0.7988, 0.709, 0.8673], ["O", 0.9937, 0.5188, 0.6476], ["O", 0.191, 0.3288, 0.6469], ["N", 0.8293, 0.5599, 0.759], ["O", 0.9455, 0.3788, 0.7395], ["Al", 0.8253, 0.5969, 0.7186], ["O", 0.7068, 0.184, 0.9054], ["N", 0.9948, 0.5218, 0.9598], ["N", 0.3565, 0.1772, 0.6468], ["O", 0.4433, 0.6014, 0.9106], ["Zr", 0.4658, 0.0818, 0.7889], ["O", 0.6831, 0.5717, 0.802], ["Al", 0.0202, 0.8426, 0.9418], ["Al", 0.108, 0.7128, 0.8882], ["Al", 0.5667, 0.1653, 0.8817], ["O", 0.9909, 0.7307, 0.7008], ["N", 0.3411, 0.1766, 0.9624], ["O", 0.6723, 0.603, 0.7055], ["Al", 0.693, 0.1861, 0.9449], ["O", 0.9395, 0.8659, 0.8039], ["Zr", 0.1867, 0.8675, 0.7243], ["O", 0.4926, 0.5173, 0.6472], ["O", 0.6403, 0.7916, 0.8204], ["O", 0.3314, 0.6654, 0.9645], ["Al", 0.8226, 0.7186, 0.7781], ["Al", 0.8547, 0.0703, 0.6827], ["O", 0.4725, 0.3923, 0.7545], ["Al", 0.4678, 0.326, 0.843], ["Zr", 0.305, 0.6715, 0.7767], ["Al", 0.9901, 0.531, 0.7644], ["O", 0.3876, 0.7698, 0.8529], ["N", 0.719, 0.9715, 0.8625], ["Al", 0.1719, 0.663, 0.9468], ["N", 0.8195, 0.669, 0.6511], ["Al", 0.0478, 0.4615, 0.8336], ["O", 0.6414, 0.2452, 0.7634], ["N", 0.3202, 0.0378, 0.7561], ["Al", 0.506, 0.1678, 0.6631], ["Zr", 0.1173, 0.1791, 0.9352], ["O", 0.5934, 0.3368, 0.8705], ["Al", 0.6364, 0.4161, 0.7777], ["Zr", 0.4821, 0.354, 0.9345], ["Zr", 0.8692, 0.1717, 0.8736], ["Zr", 0.5241, 0.6296, 0.7381], ["Al", 0.6424, 0.6591, 0.6694], ["N", 0.6746, 0.3445, 0.9586], ["O", 0.5148, 0.2826, 0.8077], ["O", 0.5023, 0.0496, 0.8501], ["Zr", 0.8329, 0.8777, 0.8442], ["O", 0.8575, 0.6911, 0.9633], ["O", 0.1015, 0.5965, 0.8609], ["O", 0.0382, 0.0142, 0.6467], ["N", 0.5309, 0.1962, 0.7032], ["Zr", 0.1409, 0.0241, 0.7846], ["O", 0.514, 0.031, 0.9619], ["Al", 0.3513, 0.0232, 0.9466], ["O", 0.4916, 0.5094, 0.9643], ["O", 0.8085, 0.4428, 0.6983], ["O", 0.889, 0.9283, 0.6943], ["O", 0.0038, 0.0924, 0.8518], ["O", 0.1437, 0.6938, 0.7494], ["O", 0.4814, 0.6583, 0.6906], ["O", 0.8497, 0.155, 0.6496], ["O", 0.3151, 0.6538, 0.6466], ["O", 0.0015, 0.2188, 0.9087], ["O", 0.1357, 0.8035, 0.6484], ["O", 0.2073, 0.8921, 0.8727], ["Zr", 0.3701, 0.22, 0.7224], ["O", 0.1686, 0.5058, 0.6892], ["Al", 0.2865, 0.3677, 0.7723], ["Al", 0.322, 0.4915, 0.6716], ["N", 0.098, 0.5385, 0.797], ["O", 0.6355, 0.8089, 0.9627], ["O", 0.2642, 0.9735, 0.8135], ["O", 0.7066, 0.7529, 0.7566], ["O", 0.8827, 0.31, 0.8435], ["Al", 0.1716, 0.2397, 0.8417], ["Al", 0.0368, 0.0477, 0.7218], ["Al", 0.8226, 0.496, 0.6611], ["O", 0.6807, 0.5106, 0.9156], ["O", 0.1718, 0.3356, 0.9652], ["O", 0.4501, 0.7695, 0.7407], ["O", 0.6964, 0.0477, 0.7032], ["N", 0.1902, 0.8468, 0.9598], ["N", 0.1803, 0.0421, 0.6986], ["Al", 0.544, 0.6017, 0.8163], ["O", 0.2079, 0.2374, 0.8035], ["O", 0.1088, 0.9903, 0.9149], ["Zr", 0.5017, 0.8674, 0.6848], ["O", 0.98, 0.6902, 0.9159], ["Al", 0.653, 0.54, 0.8771], ["Zr", 0.3144, 0.5846, 0.8765], ["Al", 0.2125, 0.1809, 0.6669], ["O", 0.2907, 0.804, 0.6937], ["O", 0.4593, 0.8937, 0.8024], ["O", 0.2312, 0.6775, 0.9098], ["O", 0.6709, 0.3339, 0.646]]}, "structure_after_r2scan": {"lattice_angstrom": [[9.228, 5.328, 0.0], [-9.228, 5.328, 0.0], [0.0, 0.0, 44.875]], "sites_fractional": [["Si", 0.9987, 0.4999, 0.6102], ["Si", 0.1618, 0.8293, 0.6118], ["Si", 0.0056, 0.0012, 0.61], ["Si", 0.1689, 0.3301, 0.6103], ["Si", 0.3301, 0.6635, 0.6096], ["Si", 0.3365, 0.1653, 0.61], ["Si", 0.497, 0.4987, 0.6104], ["Si", 0.6637, 0.831, 0.6122], ["Si", 0.4978, 0.9954, 0.6116], ["Si", 0.6649, 0.3301, 0.6084], ["Si", 0.8286, 0.6684, 0.6118], ["Si", 0.8346, 0.1617, 0.6134], ["C", 0.1648, 0.6652, 0.5966], ["C", 0.3308, 0.9945, 0.5968], ["C", 0.1682, 0.1661, 0.5957], ["C", 0.3316, 0.4983, 0.5962], ["C", 0.4988, 0.8303, 0.5973], ["C", 0.5013, 0.3348, 0.5957], ["C", 0.6638, 0.6662, 0.597], ["C", 0.8332, 0.9966, 0.5981], ["C", 0.6678, 0.1634, 0.5973], ["C", 0.8322, 0.5005, 0.597], ["C", 0.9977, 0.8312, 0.5969], ["C", 0.9996, 0.3316, 0.5985], ["Si", 0.1664, 0.6668, 0.5545], ["Si", 0.3324, 0.9984, 0.555], ["Si", 0.167, 0.1665, 0.5543], ["Si", 0.333, 0.4996, 0.5544], ["Si", 0.4999, 0.8329, 0.5549], ["Si", 0.5001, 0.3339, 0.5542], ["Si", 0.6663, 0.6669, 0.5548], ["Si", 0.8329, 0.9991, 0.5553], ["Si", 0.6669, 0.1656, 0.555], ["Si", 0.8331, 0.5005, 0.5546], ["Si", 0.9996, 0.833, 0.5548], ["Si", 0.9996, 0.3327, 0.5553], ["C", 0.1667, 0.5, 0.5407], ["C", 0.3333, 0.8333, 0.5407], ["C", 0.1667, 1.0, 0.5407], ["C", 0.3333, 0.3333, 0.5407], ["C", 0.5, 0.6667, 0.5407], ["C", 0.5, 0.1667, 0.5407], ["C", 0.6667, 0.5, 0.5407], ["C", 0.8333, 0.8333, 0.5407], ["C", 0.6667, 1.0, 0.5407], ["C", 0.8333, 0.3333, 0.5407], ["C", 0.0, 0.6667, 0.5407], ["C", 0.0, 0.1667, 0.5407], ["Si", 0.1667, 0.5, 0.4985], ["Si", 0.3333, 0.8333, 0.4985], ["Si", 0.1667, 1.0, 0.4985], ["Si", 0.3333, 0.3333, 0.4985], ["Si", 0.5, 0.6667, 0.4985], ["Si", 0.5, 0.1667, 0.4985], ["Si", 0.6667, 0.5, 0.4985], ["Si", 0.8333, 0.8333, 0.4985], ["Si", 0.6667, 1.0, 0.4985], ["Si", 0.8333, 0.3333, 0.4985], ["Si", 0.0, 0.6667, 0.4985], ["Si", 0.0, 0.1667, 0.4985], ["C", 0.1667, 0.6667, 0.4844], ["C", 0.3333, 0.0, 0.4844], ["C", 0.1667, 0.1667, 0.4844], ["C", 0.3333, 0.5, 0.4844], ["C", 0.5, 0.8333, 0.4844], ["C", 0.5, 0.3333, 0.4844], ["C", 0.6667, 0.6667, 0.4844], ["C", 0.8333, 0.0, 0.4844], ["C", 0.6667, 0.1667, 0.4844], ["C", 0.8333, 0.5, 0.4844], ["C", 0.0, 0.8333, 0.4844], ["C", 0.0, 0.3333, 0.4844], ["Si", 0.1667, 0.6667, 0.4423], ["Si", 0.3333, 0.0, 0.4423], ["Si", 0.1667, 0.1667, 0.4423], ["Si", 0.3333, 0.5, 0.4423], ["Si", 0.5, 0.8333, 0.4423], ["Si", 0.5, 0.3333, 0.4423], ["Si", 0.6667, 0.6667, 0.4423], ["Si", 0.8333, 0.0, 0.4423], ["Si", 0.6667, 0.1667, 0.4423], ["Si", 0.8333, 0.5, 0.4423], ["Si", 0.0, 0.8333, 0.4423], ["Si", 0.0, 0.3333, 0.4423], ["C", 1.0, 0.5, 0.4285], ["C", 0.1667, 0.8333, 0.4285], ["C", 0.0, 0.0, 0.4285], ["C", 0.1667, 0.3333, 0.4285], ["C", 0.3333, 0.6667, 0.4285], ["C", 0.3333, 0.1667, 0.4285], ["C", 0.5, 0.5, 0.4285], ["C", 0.6667, 0.8333, 0.4285], ["C", 0.5, 1.0, 0.4285], ["C", 0.6667, 0.3333, 0.4285], ["C", 0.8333, 0.6667, 0.4285], ["C", 0.8333, 0.1667, 0.4285], ["Si", 1.0, 0.5, 0.3862], ["Si", 0.1667, 0.8333, 0.3862], ["Si", 0.0, 0.0, 0.3862], ["Si", 0.1667, 0.3333, 0.3862], ["Si", 0.3333, 0.6667, 0.3862], ["Si", 0.3333, 0.1667, 0.3862], ["Si", 0.5, 0.5, 0.3862], ["Si", 0.6667, 0.8333, 0.3862], ["Si", 0.5, 1.0, 0.3862], ["Si", 0.6667, 0.3333, 0.3862], ["Si", 0.8333, 0.6667, 0.3862], ["Si", 0.8333, 0.1667, 0.3862], ["C", 0.1667, 0.6667, 0.3722], ["C", 0.3333, 0.0, 0.3722], ["C", 0.1667, 0.1667, 0.3722], ["C", 0.3333, 0.5, 0.3722], ["C", 0.5, 0.8333, 0.3722], ["C", 0.5, 0.3333, 0.3722], ["C", 0.6667, 0.6667, 0.3722], ["C", 0.8333, 0.0, 0.3722], ["C", 0.6667, 0.1667, 0.3722], ["C", 0.8333, 0.5, 0.3722], ["C", 0.0, 0.8333, 0.3722], ["C", 0.0, 0.3333, 0.3722], ["H", 0.1667, 0.6667, 0.3484], ["H", 0.3333, 0.0, 0.3484], ["H", 0.1667, 0.1667, 0.3484], ["H", 0.3333, 0.5, 0.3484], ["H", 0.5, 0.8333, 0.3484], ["H", 0.5, 0.3333, 0.3484], ["H", 0.6667, 0.6667, 0.3484], ["H", 0.8333, 0.0, 0.3484], ["H", 0.6667, 0.1667, 0.3484], ["H", 0.8333, 0.5, 0.3484], ["H", 0.0, 0.8333, 0.3484], ["H", 0.0, 0.3333, 0.3484], ["Si", 0.9956, 0.4994, 0.9976], ["Si", 0.1715, 0.8357, 0.9993], ["Si", 0.0004, 0.9978, 0.0001], ["Si", 0.165, 0.3337, 0.0008], ["Si", 0.3326, 0.6675, 0.0021], ["Si", 0.3334, 0.17, 0.9994], ["Si", 0.5, 0.5032, 0.0023], ["Si", 0.6643, 0.8329, 0.9987], ["Si", 0.5039, 0.0056, 0.0002], ["Si", 0.6684, 0.3367, 0.9982], ["Si", 0.8367, 0.6706, 0.0002], ["Si", 0.834, 0.1671, 0.9995], ["C", 0.1657, 0.6666, 0.0136], ["C", 0.3358, 0.0029, 0.0136], ["C", 0.1657, 0.1663, 0.0141], ["C", 0.333, 0.5013, 0.0149], ["C", 0.5005, 0.8367, 0.0137], ["C", 0.5011, 0.3359, 0.0135], ["C", 0.6689, 0.6695, 0.0138], ["C", 0.8329, 0.9986, 0.0128], ["C", 0.6681, 0.1699, 0.0139], ["C", 0.832, 0.5016, 0.0136], ["C", 0.0036, 0.8342, 0.014], ["C", 0.9988, 0.3346, 0.0136], ["Si", 0.1659, 0.6663, 0.0559], ["Si", 0.3336, 0.0003, 0.0559], ["Si", 0.1662, 0.1662, 0.056], ["Si", 0.3328, 0.4998, 0.0567], ["Si", 0.5003, 0.8345, 0.0561], ["Si", 0.5006, 0.3336, 0.0559], ["Si", 0.6675, 0.6673, 0.0561], ["Si", 0.8331, 0.9996, 0.0555], ["Si", 0.6669, 0.1676, 0.0559], ["Si", 0.8328, 0.4997, 0.0556], ["Si", 0.001, 0.8333, 0.0561], ["Si", 0.9994, 0.3336, 0.0556], ["C", 0.1667, 0.5, 0.07], ["C", 0.3333, 0.8333, 0.07], ["C", 0.1667, 1.0, 0.07], ["C", 0.3333, 0.3333, 0.07], ["C", 0.5, 0.6667, 0.07], ["C", 0.5, 0.1667, 0.07], ["C", 0.6667, 0.5, 0.07], ["C", 0.8333, 0.8333, 0.07], ["C", 0.6667, 1.0, 0.07], ["C", 0.8333, 0.3333, 0.07], ["C", 0.0, 0.6667, 0.07], ["C", 0.0, 0.1667, 0.07], ["Si", 0.1667, 0.5, 0.1122], ["Si", 0.3333, 0.8333, 0.1122], ["Si", 0.1667, 1.0, 0.1122], ["Si", 0.3333, 0.3333, 0.1122], ["Si", 0.5, 0.6667, 0.1122], ["Si", 0.5, 0.1667, 0.1122], ["Si", 0.6667, 0.5, 0.1122], ["Si", 0.8333, 0.8333, 0.1122], ["Si", 0.6667, 1.0, 0.1122], ["Si", 0.8333, 0.3333, 0.1122], ["Si", 0.0, 0.6667, 0.1122], ["Si", 0.0, 0.1667, 0.1122], ["C", 0.1667, 0.6667, 0.1263], ["C", 0.3333, 0.0, 0.1263], ["C", 0.1667, 0.1667, 0.1263], ["C", 0.3333, 0.5, 0.1263], ["C", 0.5, 0.8333, 0.1263], ["C", 0.5, 0.3333, 0.1263], ["C", 0.6667, 0.6667, 0.1263], ["C", 0.8333, 0.0, 0.1263], ["C", 0.6667, 0.1667, 0.1263], ["C", 0.8333, 0.5, 0.1263], ["C", 0.0, 0.8333, 0.1263], ["C", 0.0, 0.3333, 0.1263], ["Si", 0.1667, 0.6667, 0.1683], ["Si", 0.3333, 0.0, 0.1683], ["Si", 0.1667, 0.1667, 0.1683], ["Si", 0.3333, 0.5, 0.1683], ["Si", 0.5, 0.8333, 0.1683], ["Si", 0.5, 0.3333, 0.1683], ["Si", 0.6667, 0.6667, 0.1683], ["Si", 0.8333, 0.0, 0.1683], ["Si", 0.6667, 0.1667, 0.1683], ["Si", 0.8333, 0.5, 0.1683], ["Si", 0.0, 0.8333, 0.1683], ["Si", 0.0, 0.3333, 0.1683], ["C", 1.0, 0.5, 0.1822], ["C", 0.1667, 0.8333, 0.1822], ["C", 0.0, 0.0, 0.1822], ["C", 0.1667, 0.3333, 0.1822], ["C", 0.3333, 0.6667, 0.1822], ["C", 0.3333, 0.1667, 0.1822], ["C", 0.5, 0.5, 0.1822], ["C", 0.6667, 0.8333, 0.1822], ["C", 0.5, 1.0, 0.1822], ["C", 0.6667, 0.3333, 0.1822], ["C", 0.8333, 0.6667, 0.1822], ["C", 0.8333, 0.1667, 0.1822], ["Si", 1.0, 0.5, 0.2244], ["Si", 0.1667, 0.8333, 0.2244], ["Si", 0.0, 0.0, 0.2244], ["Si", 0.1667, 0.3333, 0.2244], ["Si", 0.3333, 0.6667, 0.2244], ["Si", 0.3333, 0.1667, 0.2244], ["Si", 0.5, 0.5, 0.2244], ["Si", 0.6667, 0.8333, 0.2244], ["Si", 0.5, 1.0, 0.2244], ["Si", 0.6667, 0.3333, 0.2244], ["Si", 0.8333, 0.6667, 0.2244], ["Si", 0.8333, 0.1667, 0.2244], ["C", 0.1667, 0.6667, 0.2385], ["C", 0.3333, 0.0, 0.2385], ["C", 0.1667, 0.1667, 0.2385], ["C", 0.3333, 0.5, 0.2385], ["C", 0.5, 0.8333, 0.2385], ["C", 0.5, 0.3333, 0.2385], ["C", 0.6667, 0.6667, 0.2385], ["C", 0.8333, 0.0, 0.2385], ["C", 0.6667, 0.1667, 0.2385], ["C", 0.8333, 0.5, 0.2385], ["C", 0.0, 0.8333, 0.2385], ["C", 0.0, 0.3333, 0.2385], ["H", 0.1667, 0.6667, 0.2623], ["H", 0.3333, 0.0, 0.2623], ["H", 0.1667, 0.1667, 0.2623], ["H", 0.3333, 0.5, 0.2623], ["H", 0.5, 0.8333, 0.2623], ["H", 0.5, 0.3333, 0.2623], ["H", 0.6667, 0.6667, 0.2623], ["H", 0.8333, 0.0, 0.2623], ["H", 0.6667, 0.1667, 0.2623], ["H", 0.8333, 0.5, 0.2623], ["H", 0.0, 0.8333, 0.2623], ["H", 0.0, 0.3333, 0.2623], ["N", 0.5038, 0.998, 0.6497], ["Zr", 0.7146, 0.2349, 0.722], ["O", 0.3963, 0.07, 0.907], ["O", 0.1601, 0.1664, 0.751], ["O", 0.8186, 0.1589, 0.9636], ["O", 0.1621, 0.3751, 0.8514], ["Al", 0.0871, 0.3731, 0.7192], ["O", 0.3108, 0.2964, 0.9107], ["N", 0.4781, 0.4832, 0.8536], ["O", 0.0058, 0.9831, 0.9633], ["Al", 0.3112, 0.8682, 0.8394], ["N", 0.3884, 0.5331, 0.7897], ["Al", 0.5519, 0.8701, 0.8421], ["O", 0.2807, 0.1611, 0.8578], ["O", 0.9997, 0.1846, 0.7063], ["Al", 0.1638, 0.6496, 0.6687], ["Al", 0.9912, 0.8484, 0.6715], ["O", 0.6516, 0.82, 0.6499], ["Al", 0.4865, 0.6666, 0.9465], ["Al", 0.233, 0.0238, 0.8852], ["Al", 0.8356, 0.5277, 0.941], ["O", 0.2291, 0.4439, 0.7455], ["O", 0.0104, 0.8895, 0.7477], ["O", 0.312, 0.3327, 0.6942], ["O", 0.7935, 0.6798, 0.8648], ["O", 0.9905, 0.5156, 0.6477], ["O", 0.1903, 0.3254, 0.6468], ["N", 0.815, 0.5415, 0.759], ["O", 0.9367, 0.3657, 0.739], ["Al", 0.8169, 0.5871, 0.7189], ["O", 0.6945, 0.166, 0.9059], ["N", 0.993, 0.5172, 0.9601], ["N", 0.3532, 0.1735, 0.6468], ["O", 0.4504, 0.6054, 0.9106], ["Zr", 0.4504, 0.06, 0.7887], ["O", 0.6654, 0.5488, 0.8023], ["Al", 0.0166, 0.8345, 0.9414], ["Al", 0.0933, 0.6818, 0.8879], ["Al", 0.5535, 0.1413, 0.8819], ["O", 0.9843, 0.7175, 0.7002], ["N", 0.3375, 0.1718, 0.9612], ["O", 0.6659, 0.5953, 0.7055], ["Al", 0.6881, 0.1798, 0.9453], ["O", 0.9244, 0.8441, 0.8034], ["Zr", 0.1774, 0.8497, 0.7249], ["O", 0.4901, 0.515, 0.6472], ["O", 0.6241, 0.7726, 0.8219], ["O", 0.3314, 0.6642, 0.9645], ["Al", 0.804, 0.6947, 0.7792], ["Al", 0.8512, 0.0633, 0.6822], ["O", 0.4598, 0.3744, 0.7547], ["Al", 0.4527, 0.3018, 0.8434], ["Zr", 0.2881, 0.646, 0.779], ["Al", 0.976, 0.5135, 0.765], ["O", 0.3719, 0.7352, 0.8544], ["N", 0.7081, 0.9404, 0.8667], ["Al", 0.1695, 0.6568, 0.9471], ["N", 0.8158, 0.6649, 0.651], ["Al", 0.0312, 0.4289, 0.8343], ["O", 0.6287, 0.227, 0.7634], ["N", 0.3098, 0.0216, 0.7558], ["Al", 0.5027, 0.1651, 0.6629], ["Zr", 0.1272, 0.1769, 0.9346], ["O", 0.5843, 0.3121, 0.8692], ["Al", 0.6194, 0.3947, 0.7779], ["Zr", 0.4835, 0.3612, 0.9358], ["Zr", 0.8565, 0.1455, 0.8756], ["Zr", 0.51, 0.615, 0.7387], ["Al", 0.6394, 0.6555, 0.6698], ["N", 0.674, 0.3411, 0.9589], ["O", 0.4975, 0.2588, 0.8077], ["O", 0.4919, 0.0163, 0.8514], ["Zr", 0.8203, 0.8529, 0.8448], ["O", 0.853, 0.6845, 0.963], ["O", 0.0766, 0.5532, 0.8632], ["O", 0.0354, 0.01, 0.6466], ["N", 0.5224, 0.185, 0.7032], ["Zr", 0.1255, 0.0044, 0.7845], ["O", 0.5102, 0.0276, 0.9619], ["Al", 0.3464, 0.0165, 0.9461], ["O", 0.493, 0.5138, 0.9648], ["O", 0.7995, 0.4328, 0.6983], ["O", 0.8826, 0.9189, 0.6937], ["O", 0.9892, 0.0647, 0.8521], ["O", 0.1302, 0.676, 0.75], ["O", 0.4764, 0.6537, 0.6908], ["O", 0.8462, 0.1502, 0.6494], ["O", 0.3134, 0.6526, 0.6467], ["O", 0.0016, 0.2046, 0.9082], ["O", 0.1329, 0.7998, 0.6483], ["O", 0.1902, 0.8537, 0.8691], ["Zr", 0.3594, 0.2047, 0.7221], ["O", 0.1647, 0.4981, 0.6892], ["Al", 0.273, 0.3469, 0.7727], ["Al", 0.3199, 0.485, 0.6718], ["N", 0.078, 0.5154, 0.7981], ["O", 0.6368, 0.8113, 0.9628], ["O", 0.2533, 0.9632, 0.8136], ["O", 0.6917, 0.7341, 0.7578], ["O", 0.8672, 0.271, 0.8429], ["Al", 0.1559, 0.212, 0.8424], ["Al", 0.0294, 0.0348, 0.7215], ["Al", 0.8194, 0.4927, 0.6614], ["O", 0.6778, 0.4956, 0.9144], ["O", 0.1671, 0.3291, 0.9649], ["O", 0.4352, 0.7502, 0.7443], ["O", 0.692, 0.0404, 0.7025], ["N", 0.1865, 0.8408, 0.9595], ["N", 0.1732, 0.0304, 0.6981], ["Al", 0.5288, 0.5814, 0.8174], ["O", 0.1952, 0.2143, 0.8041], ["O", 0.1061, 0.9799, 0.9135], ["Zr", 0.4992, 0.8652, 0.6823], ["O", 0.9752, 0.6799, 0.9158], ["Al", 0.6453, 0.5158, 0.8759], ["Zr", 0.3026, 0.5548, 0.8785], ["Al", 0.2072, 0.1734, 0.6667], ["O", 0.2883, 0.7969, 0.6939], ["O", 0.4194, 0.8588, 0.8055], ["O", 0.2209, 0.6582, 0.91], ["O", 0.6684, 0.3306, 0.6459]]}, "definitions": "The barrier for holes is the channel's valence edge less the insulator's, and that for electrons is the insulator's conduction edge less the channel's. By our own rule, the glass's valence edge passes over one filled level for every 20 anions, which in oxides usually puts it 0.2 to 0.7 eV under the highest, and with nitrogen can put it further. Its conduction edge passes over up to as many empty levels that are spread over fewer than ten atoms.", "run_times": ["r²SCAN and HSE06 on the channel's crystal (8 atoms): 8 s on 16 vCPUs (Intel Xeon).", "melt, quench and vibrations of the glass with PET-MAD, 6 runs (115 atoms): 2,243 to 3,361 s each on 4 vCPUs (AMD EPYC).", "r²SCAN relaxation of the glass in the DFT code, 6 runs (115 atoms): 124 to 427 s each on 16 vCPUs (AMD EPYC).", "levels of the glass in the DFT code, once with HSE06 and twice with dielectric-dependent PBE0, 6 runs (115 atoms): 169 to 324 s each on 16 vCPUs (AMD EPYC, Intel Xeon).", "melt and quench of the insulator on the channel with PET-MAD, 10 runs (289 atoms): 1,290 to 4,561 s each on 16 vCPUs (AMD EPYC).", "r²SCAN relaxation of the stack in the DFT code, 10 runs (385 atoms): 181 to 527 s each on 16 vCPUs (AMD EPYC, Intel Xeon)."]}